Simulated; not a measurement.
{"formula": "Rb2Ca2O3", "space_group": "P2_1/c", "property": "effective masses", "method": {"name": "r²SCAN without spin–orbit coupling or phonons, as the bare bands' conductivity masses, averaged over each edge's carriers at 300 K", "program": "The DFT code and BoltzTraP2 26.3.1", "known_error": "We have no test on bands as narrow as its holes', whose masses depend strongly on the functional, and whose real carriers often hop as small polarons, while in our tests the electrons' masses of 12 semiconductors were 8% off HSE06's."}, "notes": ["A carrier's mass is the harmonic mean over directions.", "The distance to the next band is the least at one k-point, among the states within 0.1 eV of the edge.", "Coordinates of k are in the reciprocal axes of the conventional cell.", "The remaining notes are on the crystal's structure and ground state.", "The gap in r²SCAN is typically 20 to 30% too narrow, by our tests."], "values": {"electron_mass_mₑ": 0.42, "electron_masses_by_direction_mₑ": {"at 16° from a": 0.4, "along b": 0.42, "at 16° from the normal to the ab plane": 0.44}, "electron_density_of_states_mass_mₑ": 0.41, "effective_density_of_conduction_states_at_300_K_per_cm3": 6.7e+18, "conduction_bottom_at": "Γ", "distance_to_the_next_conduction_band_eV": 1.78, "hole_mass_mₑ": 8.0, "hole_masses_by_direction_mₑ": {"at 14° from [101]": 5.9, "at 11° from [10−1]": 8.2, "along b": 12}, "hole_density_of_states_mass_mₑ": 15, "effective_density_of_valence_states_at_300_K_per_cm3": 1.5e+21, "valence_top_at": "zone-boundary point k = (0.5, 0.5, −0.5)", "distance_to_the_next_valence_band_eV": 0.0}, "structure": {"cell": {"a": 6.64, "b": 7.002, "c": 6.899, "beta": 115.44}, "sites": [["Rb", "4e", 0.1806, 0.1448, 0.4272], ["Ca", "4e", 0.3342, 0.616, 0.5712], ["O", "2a", 0, 0, 0], ["O", "4e", 0.4095, 0.6203, 0.2778]], "relaxed_in": "r²SCAN", "starting_structure": "a calculated one, made by putting other elements into a structure from the Materials Project or the Crystallography Open Database and relaxing it with the learned potential PET-OMat"}, "ground_state": {"method": "r²SCAN", "program": "dft", "energy_above_hull_meV_per_atom": 65, "magnetic_order": "none"}, "notes_on_the_results": {"notes": ["Two bands meet at the valence top, to within 5 meV."]}, "run_times": {"this_property": ["r²SCAN single point with band energies, 6 runs (14 atoms, 32 k-points): from 8 s (bands at 48 k-points) to 35 s (bands at 301 k-points) on 16 vCPUs (Intel Xeon), summing to 2.0 min.", "r²SCAN single point with band energies (14 atoms, 32 k-points, bands at 1 k-point): 12 s on 4 vCPUs (Intel Xeon).", "BoltzTraP2, band interpolation and Boltzmann transport (14 atoms, 9 bands, 634 irreducible k-points): 22 s on 4 vCPUs (AMD EPYC).", "Together these used 34 vCPU-minutes."]}}